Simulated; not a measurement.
{"series": "abstraction by a radical, as the reaction changes (crystal: GaN; face: (0001); cover of the other sites: H; at a surface Ga atom, with one top atom in four uncovered)", "what_changes": "the reaction", "about": "These values are gathered from the members' own records, and the series may have further members that aren't given here. A pair of members is compared in the methods that have both. The methods disagree on it if two put it in opposite orders, each by more than any stated margin, and it's otherwise too close to tell if one is within that margin. Signs are counted likewise. A percentage is null where the mean size is within the margin. Agreement between methods doesn't show that they're right.", "quantities": [{"quantity": "the barrier from the lowest earlier minimum on the surface to the saddle, in eV", "methods_and_checks": ["Plane-wave PAW DFT on slabs in the DFT code, with no zero-point terms. A learned potential proposed the structures, r²SCAN+rVV10 converged them, and any other method is a single point on those. This sort of step missed our check against measurements. Against 3 measured activation energies for an H atom to take hydrogen from silicon or diamond, with zero-point terms added and the lowest of our mechanisms for each, r²SCAN+rVV10 was off by 0.15 eV on average (131% of their mean size), and too low in each. Most of that error is diamond's, as silicon has almost no barrier. RPBE has no dispersion term, so can put a state that dispersion binds, as it does a large adsorbed molecule, far too high. The methods' agreement is therefore also counted without it."], "members": [{"member": "CH₃(g) + H* → CH₄(g)", "r²SCAN+rVV10": 0.82, "HSE06-D3(BJ)": 0.76, "rev-vdW-DF2": 0.73, "RPBE": 0.72}, {"member": "H(g) + H* → H₂(g)", "note": "A path with no barrier was found."}, {"member": "NH₂(g) + H* → NH₃(g)", "r²SCAN+rVV10": 0.03, "HSE06-D3(BJ)": 0.02, "rev-vdW-DF2": -0.01, "RPBE": 0.01}], "agreement": {"margin": 0.03, "all methods but RPBE": {"on_each_member's_sign": {"agree": 1, "disagree": 0, "too_close_to_tell": 1}, "on_each_pair's_order": {"agree": 1, "disagree": 0}}, "all methods": {"on_each_member's_sign": {"agree": 1, "disagree": 0, "too_close_to_tell": 1}, "on_each_pair's_order": {"agree": 1, "disagree": 0}}, "HSE06-D3(BJ) against r²SCAN+rVV10": {"on_each_member's_sign": {"agree": 1, "disagree": 0, "too_close_to_tell": 1}, "on_each_pair's_order": {"agree": 1, "disagree": 0}, "mean_difference": -0.035, "mean_absolute_difference_as_percent_of_the_mean_size": 8.2, "mean_absolute_difference_in_changes_between_members_as_percent_of_their_mean_size": 6.3}, "rev-vdW-DF2 against r²SCAN+rVV10": {"on_each_member's_sign": {"agree": 1, "disagree": 0, "too_close_to_tell": 1}, "on_each_pair's_order": {"agree": 1, "disagree": 0}, "mean_difference": -0.065, "mean_absolute_difference_as_percent_of_the_mean_size": 15.3, "mean_absolute_difference_in_changes_between_members_as_percent_of_their_mean_size": 6.3}, "RPBE against r²SCAN+rVV10": {"on_each_member's_sign": {"agree": 1, "disagree": 0, "too_close_to_tell": 1}, "on_each_pair's_order": {"agree": 1, "disagree": 0}, "mean_difference": -0.06, "mean_absolute_difference_as_percent_of_the_mean_size": 14.1, "mean_absolute_difference_in_changes_between_members_as_percent_of_their_mean_size": 10.1}}}, {"quantity": "the largest rise on the whole way from the reactants to the products, any desorption included, in eV", "methods_and_checks": ["Plane-wave PAW DFT on slabs in the DFT code, with no zero-point terms. A learned potential proposed the structures, r²SCAN+rVV10 converged them, and any other method is a single point on those. This sort of step missed our check against measurements. Against 3 measured activation energies for an H atom to take hydrogen from silicon or diamond, with zero-point terms added and the lowest of our mechanisms for each, r²SCAN+rVV10 was off by 0.15 eV on average (131% of their mean size), and too low in each. Most of that error is diamond's, as silicon has almost no barrier. RPBE has no dispersion term, so can put a state that dispersion binds, as it does a large adsorbed molecule, far too high. The methods' agreement is therefore also counted without it."], "members": [{"member": "CH₃(g) + H* → CH₄(g)", "r²SCAN+rVV10": 0.82, "HSE06-D3(BJ)": 0.76, "rev-vdW-DF2": 0.73, "RPBE": 0.72}, {"member": "H(g) + H* → H₂(g)", "note": "No saddle was found.", "r²SCAN+rVV10": 0.24, "HSE06-D3(BJ)": 0.25, "rev-vdW-DF2": 0.17, "RPBE": 0.0, "ωB97M-V": 0.26}, {"member": "NH₂(g) + H* → NH₃(g)", "r²SCAN+rVV10": 1.97, "HSE06-D3(BJ)": 1.97, "rev-vdW-DF2": 1.73, "RPBE": 1.19}], "agreement": {"margin": 0.03, "all methods but RPBE": {"on_each_member's_sign": {"agree": 3, "disagree": 0}, "on_each_pair's_order": {"agree": 3, "disagree": 0}}, "all methods": {"on_each_member's_sign": {"agree": 2, "disagree": 0, "too_close_to_tell": 1}, "on_each_pair's_order": {"agree": 3, "disagree": 0}}, "HSE06-D3(BJ) against r²SCAN+rVV10": {"on_each_member's_sign": {"agree": 3, "disagree": 0}, "on_each_pair's_order": {"agree": 3, "disagree": 0}, "mean_difference": -0.0167, "mean_absolute_difference_as_percent_of_the_mean_size": 2.3, "mean_absolute_difference_in_changes_between_members_as_percent_of_their_mean_size": 4.0}, "rev-vdW-DF2 against r²SCAN+rVV10": {"on_each_member's_sign": {"agree": 3, "disagree": 0}, "on_each_pair's_order": {"agree": 3, "disagree": 0}, "mean_difference": -0.133, "mean_absolute_difference_as_percent_of_the_mean_size": 13.2, "mean_absolute_difference_in_changes_between_members_as_percent_of_their_mean_size": 9.8}, "RPBE against r²SCAN+rVV10": {"on_each_member's_sign": {"agree": 2, "disagree": 0, "too_close_to_tell": 1}, "on_each_pair's_order": {"agree": 3, "disagree": 0}, "mean_difference": -0.373, "mean_absolute_difference_as_percent_of_the_mean_size": 37.0, "mean_absolute_difference_in_changes_between_members_as_percent_of_their_mean_size": 39.3}}}, {"quantity": "the saddle's energy from the gas, in eV", "methods_and_checks": ["Plane-wave PAW DFT on slabs in the DFT code, with no zero-point terms. A learned potential proposed the structures, r²SCAN+rVV10 converged them, and any other method is a single point on those. This sort of step missed our check against measurements. Against 3 measured activation energies for an H atom to take hydrogen from silicon or diamond, with zero-point terms added and the lowest of our mechanisms for each, r²SCAN+rVV10 was off by 0.15 eV on average (131% of their mean size), and too low in each. Most of that error is diamond's, as silicon has almost no barrier. RPBE has no dispersion term, so can put a state that dispersion binds, as it does a large adsorbed molecule, far too high. The methods' agreement is therefore also counted without it."], "members": [{"member": "CH₃(g) + H* → CH₄(g)", "r²SCAN+rVV10": -0.07, "HSE06-D3(BJ)": -0.09, "rev-vdW-DF2": -0.2, "RPBE": 0.36}, {"member": "H(g) + H* → H₂(g)", "note": "A path with no barrier was found."}, {"member": "NH₂(g) + H* → NH₃(g)", "r²SCAN+rVV10": -1.75, "HSE06-D3(BJ)": -1.65, "rev-vdW-DF2": -1.75, "RPBE": -1.16}], "agreement": {"margin": 0.03, "all methods but RPBE": {"on_each_member's_sign": {"agree": 2, "disagree": 0}, "on_each_pair's_order": {"agree": 1, "disagree": 0}}, "all methods": {"on_each_member's_sign": {"agree": 1, "disagree": 1}, "on_each_pair's_order": {"agree": 1, "disagree": 0}}, "HSE06-D3(BJ) against r²SCAN+rVV10": {"on_each_member's_sign": {"agree": 2, "disagree": 0}, "on_each_pair's_order": {"agree": 1, "disagree": 0}, "mean_difference": 0.04, "mean_absolute_difference_as_percent_of_the_mean_size": 6.6, "mean_absolute_difference_in_changes_between_members_as_percent_of_their_mean_size": 7.1}, "rev-vdW-DF2 against r²SCAN+rVV10": {"on_each_member's_sign": {"agree": 2, "disagree": 0}, "on_each_pair's_order": {"agree": 1, "disagree": 0}, "mean_difference": -0.065, "mean_absolute_difference_as_percent_of_the_mean_size": 7.1, "mean_absolute_difference_in_changes_between_members_as_percent_of_their_mean_size": 7.7}, "RPBE against r²SCAN+rVV10": {"on_each_member's_sign": {"agree": 1, "disagree": 1}, "on_each_pair's_order": {"agree": 1, "disagree": 0}, "mean_difference": 0.51, "mean_absolute_difference_as_percent_of_the_mean_size": 56.0, "mean_absolute_difference_in_changes_between_members_as_percent_of_their_mean_size": 9.5}}}, {"quantity": "the adsorption energy, in eV", "methods_and_checks": ["Plane-wave PAW DFT on slabs in the DFT code, with no zero-point terms. A learned potential proposed the structures, r²SCAN+rVV10 converged them, and any other method is a single point on those. This sort of step missed our check against measurements. Against 3 measured activation energies for an H atom to take hydrogen from silicon or diamond, with zero-point terms added and the lowest of our mechanisms for each, r²SCAN+rVV10 was off by 0.15 eV on average (131% of their mean size), and too low in each. Most of that error is diamond's, as silicon has almost no barrier. RPBE has no dispersion term, so can put a state that dispersion binds, as it does a large adsorbed molecule, far too high. The methods' agreement is therefore also counted without it."], "members": [{"member": "CH₃(g) + H* → CH₄(g)", "r²SCAN+rVV10": -0.9, "HSE06-D3(BJ)": -0.86, "rev-vdW-DF2": -0.92, "RPBE": -0.36}, {"member": "NH₂(g) + H* → NH₃(g)", "r²SCAN+rVV10": -1.78, "HSE06-D3(BJ)": -1.67, "rev-vdW-DF2": -1.74, "RPBE": -1.17}], "agreement": {"margin": 0.03, "all methods but RPBE": {"on_each_member's_sign": {"agree": 2, "disagree": 0}, "on_each_pair's_order": {"agree": 1, "disagree": 0}}, "all methods": {"on_each_member's_sign": {"agree": 2, "disagree": 0}, "on_each_pair's_order": {"agree": 1, "disagree": 0}}, "HSE06-D3(BJ) against r²SCAN+rVV10": {"on_each_member's_sign": {"agree": 2, "disagree": 0}, "on_each_pair's_order": {"agree": 1, "disagree": 0}, "mean_difference": 0.075, "mean_absolute_difference_as_percent_of_the_mean_size": 5.6, "mean_absolute_difference_in_changes_between_members_as_percent_of_their_mean_size": 8.0}, "rev-vdW-DF2 against r²SCAN+rVV10": {"on_each_member's_sign": {"agree": 2, "disagree": 0}, "on_each_pair's_order": {"agree": 1, "disagree": 0}, "mean_difference": 0.01, "mean_absolute_difference_as_percent_of_the_mean_size": 2.2, "mean_absolute_difference_in_changes_between_members_as_percent_of_their_mean_size": 6.8}, "RPBE against r²SCAN+rVV10": {"on_each_member's_sign": {"agree": 2, "disagree": 0}, "on_each_pair's_order": {"agree": 1, "disagree": 0}, "mean_difference": 0.575, "mean_absolute_difference_as_percent_of_the_mean_size": 42.9, "mean_absolute_difference_in_changes_between_members_as_percent_of_their_mean_size": 8.0}}}, {"quantity": "the reaction energy, in eV", "methods_and_checks": ["Plane-wave PAW DFT on slabs in the DFT code, with no zero-point terms. A learned potential proposed the structures, r²SCAN+rVV10 converged them, and any other method is a single point on those. This sort of step missed our check against measurements. Against 3 measured activation energies for an H atom to take hydrogen from silicon or diamond, with zero-point terms added and the lowest of our mechanisms for each, r²SCAN+rVV10 was off by 0.15 eV on average (131% of their mean size), and too low in each. Most of that error is diamond's, as silicon has almost no barrier. RPBE has no dispersion term, so can put a state that dispersion binds, as it does a large adsorbed molecule, far too high. The methods' agreement is therefore also counted without it."], "members": [{"member": "CH₃(g) + H* → CH₄(g)", "r²SCAN+rVV10": -1.11, "HSE06-D3(BJ)": -1.17, "rev-vdW-DF2": -1.3, "RPBE": -1.34}, {"member": "H(g) + H* → H₂(g)", "r²SCAN+rVV10": -1.1, "HSE06-D3(BJ)": -0.95, "rev-vdW-DF2": -1.27, "RPBE": -1.25, "ωB97M-V": -0.97}, {"member": "NH₂(g) + H* → NH₃(g)", "r²SCAN+rVV10": -1.24, "HSE06-D3(BJ)": -1.28, "rev-vdW-DF2": -1.44, "RPBE": -1.44}], "agreement": {"margin": 0.03, "all methods but RPBE": {"on_each_member's_sign": {"agree": 3, "disagree": 0}, "on_each_pair's_order": {"agree": 2, "disagree": 0, "too_close_to_tell": 1}}, "all methods": {"on_each_member's_sign": {"agree": 3, "disagree": 0}, "on_each_pair's_order": {"agree": 2, "disagree": 0, "too_close_to_tell": 1}}, "HSE06-D3(BJ) against r²SCAN+rVV10": {"on_each_member's_sign": {"agree": 3, "disagree": 0}, "on_each_pair's_order": {"agree": 2, "disagree": 0, "too_close_to_tell": 1}, "mean_difference": 0.0167, "mean_absolute_difference_as_percent_of_the_mean_size": 7.2, "mean_absolute_difference_in_changes_between_members_as_percent_of_their_mean_size": 150.0}, "rev-vdW-DF2 against r²SCAN+rVV10": {"on_each_member's_sign": {"agree": 3, "disagree": 0}, "on_each_pair's_order": {"agree": 2, "disagree": 0, "too_close_to_tell": 1}, "mean_difference": -0.187, "mean_absolute_difference_as_percent_of_the_mean_size": 16.2, "mean_absolute_difference_in_changes_between_members_as_percent_of_their_mean_size": 21.4}, "RPBE against r²SCAN+rVV10": {"on_each_member's_sign": {"agree": 3, "disagree": 0}, "on_each_pair's_order": {"agree": 2, "disagree": 0, "too_close_to_tell": 1}, "mean_difference": -0.193, "mean_absolute_difference_as_percent_of_the_mean_size": 16.8, "mean_absolute_difference_in_changes_between_members_as_percent_of_their_mean_size": 57.1}}}]}